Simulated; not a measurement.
{"material": "amorphous Si₈₈B₁₂ oxide", "nominal_atomic_percent": {"B": 4.08, "O": 65.99, "Si": 29.93}, "how_its_cells_were_made": "The learned potential PET-MAD-S 1.6 cooled 6 melts of about 100 atoms (starting temperature 4300 to 4500 K) at 120 K/ps, with its pressure corrected to DFT's, to 45% of their starting temperature, and then to 300 K in a few ps. VASP, in r²SCAN+rVV10 without spin, then relaxed each glass's atoms and volume at 0 K. Springs kept the hot anions from pairing. So fast a quench leaves more disorder than a real glass has, and the composition may really crystallise or unmix.", "cell": "Number 5 of 6. One cell's values scatter about the glass's.", "atoms_in_the_cell": {"B": 4, "O": 66, "Si": 30}, "structure": {"method": "A learned potential's quench, last relaxed in r²SCAN+rVV10 by our DFT code.", "cubic_cell_side_angstrom": 11.601, "positions_angstrom": {"B": [[2.45, 3.46, 6.2], [11.41, 2.84, 8.33], [6.54, 5.04, 0.43], [3.51, 8.52, 5.33]], "O": [[2.74, 4.63, 5.56], [6.1, 5.37, 1.69], [8.52, 10.76, 2.07], [4.17, 9.25, 4.4], [3.27, 7.18, 5.14], [0.66, 0.17, 6.48], [7.04, 3.94, 3.69], [2.92, 0.76, 5.75], [6.71, 6.48, 8.23], [10.48, 6.18, 0.07], [7.27, 1.31, 7.31], [7.99, 1.51, 3.18], [9.97, 9.83, 10.65], [8.57, 7.94, 0.37], [1.97, 7.33, 8.07], [4.51, 7.78, 8.18], [6.44, 9.52, 3.25], [11.02, 10.65, 3.68], [1.41, 1.89, 11.38], [8.5, 10.28, 4.61], [0.98, 3.06, 9.03], [10.38, 1.09, 2.2], [10.6, 3.85, 7.87], [10.28, 10.69, 8.14], [10.56, 9.09, 5.69], [9.72, 6.69, 4.76], [2.76, 11.28, 11.07], [9.89, 0.2, 5.89], [5.57, 2.21, 2.44], [6.12, 1.91, 5.05], [5.61, 2.88, 8.98], [3.38, 1.26, 1.41], [2.9, 9.65, 9.03], [11.26, 6.85, 6.91], [1.29, 2.77, 5.86], [4.76, 5.32, 3.96], [10.92, 1.58, 8.16], [1.03, 4.45, 11.27], [8.21, 8.27, 9.44], [7.79, 5.45, 11.59], [8.27, 1.1, 0.52], [3.34, 3.37, 10.33], [10.18, 4.04, 10.35], [7.03, 0.92, 9.88], [9.09, 5.97, 2.21], [5.75, 0.31, 0.6], [1.06, 11.56, 1.59], [4.94, 5.72, 6.54], [0.21, 5.97, 9.39], [9.05, 5.77, 8.78], [2.65, 0.64, 8.54], [3.08, 9.15, 6.46], [0.66, 10.86, 9.72], [11.39, 8.48, 8.96], [4.92, 0.77, 7.3], [6.0, 10.98, 5.44], [7.45, 10.24, 11.11], [3.29, 2.89, 7.14], [8.73, 7.67, 6.98], [7.16, 6.48, 3.91], [4.75, 11.44, 3.09], [0.91, 1.12, 3.91], [5.72, 4.3, 11.21], [8.8, 8.34, 2.98], [8.17, 3.19, 8.87], [4.52, 5.32, 9.11]], "Si": [[0.39, 7.14, 8.32], [7.12, 0.22, 11.33], [3.41, 1.25, 7.24], [10.08, 7.58, 6.07], [9.41, 4.21, 8.93], [10.97, 9.96, 9.4], [6.24, 5.29, 3.3], [2.26, 11.02, 9.56], [6.13, 0.81, 6.23], [4.87, 0.88, 1.85], [5.15, 6.31, 8.02], [8.53, 9.08, 10.81], [6.69, 2.37, 3.61], [8.18, 7.07, 8.37], [3.92, 5.71, 5.29], [7.01, 2.07, 8.75], [8.7, 6.83, 3.52], [0.05, 0.28, 2.82], [10.05, 10.45, 4.98], [5.32, 10.33, 4.1], [8.97, 6.39, 0.64], [1.39, 1.18, 5.44], [1.73, 3.2, 10.48], [4.8, 3.95, 9.92], [3.08, 8.48, 7.94], [11.3, 5.18, 10.7], [8.02, 9.72, 3.19], [8.81, 0.76, 2.0], [2.13, 0.68, 0.58], [10.81, 0.3, 7.22]]}}, "density": {"method": "The volume that VASP's r²SCAN+rVV10 gave after the learned potential's quench.", "known_error": "It was 4% from the measured density (root mean square) in 45 oxide glasses and dense films.", "caution": "Some of these results are doubtful; see the notes after them.", "g_per_cm3": 2.07, "notes_on_the_results": {"caution": ["In this cell, 11% of the volume lies over 2.2 Å from any atom, where silica's cells have under 10%. Such holes can put the density, the conductivity and the dielectric constants far under a dense film's."]}}, "thermal_conductivity": {"method": "Calculated by the harmonic theory of Allen and Feldman, in r²SCAN+rVV10 without spin, by our plane-wave PAW DFT code. That relaxed the cell's atoms again at its volume, to 0.003 eV/Å, and found its force constants by perturbation theory, at 500 eV and Γ. They were interpolated to 4×4×4 wavevectors, with the long-ranged forces of the Born charges. A mode's diffusivity sums its couplings to the others by the heat flux, and we gave that sum's delta function a Gaussian's standard deviation of 1.5 meV, which is four spacings of the lower half of the modes. The modes have Bose–Einstein statistics, and the structure is frozen at every temperature. Anharmonicity, the long free paths of sound waves, any electrons' heat and a film's interfaces are left out.", "known_error": "It usually reads low, and it failed its check on films. For about 55 bulk oxide glasses at room temperature, it gave a median 0.8 of the measured value, and 0.65 to 1.1 for eight in ten. About a quarter of those were measured as diffusivities, which we multiplied by our own heat capacities. For 19 oxide and nitride films the median was 0.8 too, but that range was 0.5 to 1.6, and it predicted the changes between one laboratory's films no better than assuming none. In–Zn and In–Ga–Zn oxides read 0.45 to 0.75, and no oxide of Hf or Zr could be checked. Other temperatures are nearly unchecked, and the cold values can be much lower still, as Si₃N₄'s was at 100 K.", "at_300_k_w_per_m_k": 0.91, "along_x_y_and_z_at_300_k_w_per_m_k": [0.923, 0.905, 0.902], "by_temperature_w_per_m_k": {"100 K": 0.452, "150 K": 0.63, "200 K": 0.753, "250 K": 0.843, "300 K": 0.91, "400 K": 1.0, "500 K": 1.06, "600 K": 1.1}}, "dielectric_response": {"method": "Perturbation theory in r²SCAN+rVV10 by our DFT code, on a shifted 2×2×2 mesh, with the ions' part from the harmonic modes at Γ. One soft mode can dominate that part in a cell.", "known_error": "These weren't themselves checked against measurements. In 356 oxide cells both constants were a median 2% above those of a method in VASP, whose static constant erred by about 25% against measured oxides. That one was 1.6 to 1.8 times too high for five of nine films with much La or Zr, and only 0.4 to 0.6 of the four highest measured constants, those of Nb₂O₅, SrTa₂O₆, LaLuO₃ and a bismuth borate.", "electronic_dielectric_constant": 2.07, "static_dielectric_constant": 3.61, "mean_born_charges_e": {"B": 2.26, "O": -1.6, "Si": 3.22}}, "run_times": ["r²SCAN+rVV10 relaxation, perturbation theory with a field and Allen–Feldman sums in our DFT code (100 atoms): 829 s on 16 vCPUs (AMD EPYC)."]}